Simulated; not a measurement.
{"formula": "TaH6C2O2Br3", "space_group": "P-1", "property": "spin–orbit splittings at the band edges", "method": {"name": "r²SCAN with spin–orbit coupling", "program": "dft", "known_error": "In our tests on 11 semiconductors with no atom heavier than tellurium, r²SCAN's split-off energies were typically 5% under the measured ones (in Carrier and Wei, arXiv:cond-mat/0403409), while its gaps are usually too narrow, and its spin splittings have had only one test against measurement (Sakano et al., arXiv:1205.3005)."}, "notes": ["The bands, and so the gap, were made self-consistent with spin–orbit coupling, with no atom moved.", "The crystal has an inversion, which with time reversal keeps every level twofold, so no band's spins are split.", "Coordinates of k are in the reciprocal axes of the conventional cell.", "The remaining notes are on the crystal's structure and ground state.", "In a crystal of molecules, the gap in r²SCAN+rVV10 was typically 35 to 45% narrower than by G₀W₀ in our tests."], "values": {"r²SCAN_gap_without_the_coupling_eV": 2.83, "r²SCAN_gap_with_the_coupling_eV": 2.77, "valence_top_at": "zone-boundary point k = (0, 0, 0.5)", "conduction_bottom_at": "near k = (0.39, 0.25, 0.14)", "valence_spin_splitting_meV": 0, "valence_spin_splitting_coefficient_α_eV_Å": 0, "conduction_spin_splitting_meV": 0, "conduction_spin_splitting_coefficient_α_eV_Å": 0}, "structure": {"cell": {"a": 6.41, "b": 7.229, "c": 9.241, "alpha": 76.2, "beta": 81.09, "gamma": 78.13}, "sites": [["Ta", "2i", 0.0146, 0.0634, 0.3061], ["H", "2i", 0.1549, 0.4898, 0.0791], ["H", "2i", 0.2182, 0.3526, 0.446], ["H", "2i", 0.3261, 0.3351, 0.9667], ["H", "2i", 0.4251, 0.1761, 0.378], ["H", "2i", 0.3791, 0.1774, 0.5731], ["H", "2i", 0.4178, 0.3761, 0.1278], ["C", "2i", 0.2785, 0.3603, 0.08], ["C", "2i", 0.3043, 0.2038, 0.4706], ["O", "2i", 0.152, 0.0739, 0.4904], ["O", "2i", 0.1935, 0.2002, 0.169], ["Br", "2i", 0.2448, 0.9913, 0.8482], ["Br", "2i", 0.2198, 0.6116, 0.6755], ["Br", "2i", 0.2458, 0.7472, 0.2814]], "relaxed_in": "r²SCAN+rVV10", "starting_structure": "a measured one from the Crystallography Open Database"}, "ground_state": {"method": "r²SCAN+rVV10", "program": "dft", "energy_above_hull_meV_per_atom": 109, "magnetic_order": "none"}, "notes_on_the_results": {"notes": ["Without the coupling, neither edge is a threefold level that lies clear of the other bands, so no split-off energy is given."]}, "run_times": {"this_property": ["r²SCAN single point, 2 runs (28 atoms): 10 s (32 k-points) and 15 s (100 k-points) on 16 vCPUs (Intel Xeon).", "r²SCAN single point with band energies, 3 runs (28 atoms, 32 k-points): from 8 s (bands at 15 k-points) to 21 s (bands at 114 k-points) on 16 vCPUs (Intel Xeon), summing to 49 s.", "r²SCAN+SOC single point with band energies (28 atoms, 32 k-points, with a search for the band edges over many further k-points): 35 s on 16 vCPUs (Intel Xeon).", "Together these used 29 vCPU-minutes."]}}